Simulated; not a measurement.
{"formula": "CuZnTi(PO4)3", "space_group": "R3c", "property": "vacancy", "of": {"defect": "O vacancy", "site": ["O", "18b", 0.1336, 0.4684, 0.1248], "charge": 0}, "method": {"name": "r²SCAN supercell, relaxed in a fixed cell", "program": "dft", "known_error": "In 25 pure metals the vacancy's energy was 0.3 eV from the measured one on average and up to 1.1 eV off, and O's in twelve oxides 0.8 eV and up to 1.9; no alloy or metallic compound was checked, and of magnetic compounds only two oxides, whose O vacancies were 0.3 and 0.9 eV too high."}, "notes": ["It is in an antiferromagnetic supercell of 72 atoms that repeats every 8.5 Å.", "Only the neutral defect was calculated, though in a crystal with a gap a charged one may cost less.", "An element's sites are numbered in the order in which the structure lists them.", "The remaining notes are on the crystal's structure and ground state.", "r²SCAN can choose the wrong magnetic order, or give one to a crystal that really has none."], "caution": "Some of these results are doubtful; see the notes after them.", "structure": {"cell": {"a": 8.504, "c": 20.391}, "sites": [["Cu", "6a", 0, 0, 0.0017], ["Zn", "6a", 0, 0, 0.142], ["Ti", "6a", 0, 0, 0.2876], ["P", "18b", 0.0408, 0.3722, 0.0624], ["O", "18b", 0.0179, 0.1811, 0.0683], ["O", "18b", 0.1336, 0.4684, 0.1248], ["O", "18b", 0.1477, 0.4754, 0.001], ["O", "18b", 0.1692, 0.4827, 0.3866]], "relaxed_in": "r²SCAN", "starting_structure": "a calculated one from the Materials Project"}, "values": {"formation_energy_with_its_atom_put_in_its_element_eV": 1.12, "element_as": "O₂ molecules", "change_of_net_moment_muB": 0.0}, "ground_state": {"method": "r²SCAN", "program": "dft", "energy_above_hull_meV_per_atom": 62, "magnetic_order": "antiferromagnetic"}, "notes_on_the_results": {"notes": ["Of the sites that DFT relaxed, the cheapest is O2.", "The atom was taken from O3, but on relaxing, a neighbour on O2 moves into its place.", "The crystal's gap in r²SCAN is 1.10 eV, and the vacancy leaves 3.0 electrons in it, about 0.5 eV above the valence band (from 0.3 to 0.7 eV in this cell), and 1.0 empty states in it, about 0.7 eV above the valence band.", "A learned potential (PET-OMat) gave DFT its first guesses, and found no other low minimum by pushing the atoms around this vacancy. DFT also started from the undistorted crystal, and that gave the form that counts. Also relaxed: O1 from its first guess, 0.05 eV higher (its largest move is O's 1.73 Å, its shortest new contact is O–P at 1.65 Å and its highest filled level lies about 0.6 eV above the valence band); O2 from its first guess, 0.05 eV higher (its largest move is O's 1.09 Å, its shortest new contact is O–P at 1.66 Å and its highest filled level lies about 0.6 eV above the valence band); O4, 0.05 eV higher (its largest move is O's 2.33 Å, its shortest new contact is O–P at 1.65 Å and its highest filled level lies about 0.6 eV above the valence band); O1 from the undistorted crystal, 0.66 eV higher; O2 from the undistorted crystal, 0.66 eV higher.", "The crystal lies above a mixture that has elemental O, so O's chemical potential in it may be above the element's, which would raise the energy by as much.", "The remaining notes are on the crystal's structure and ground state.", "Without a U, the gap in r²SCAN of a compound with moments on an open d shell can be several times too narrow."]}, "run_times": {"this_property": ["The learned potential PET-OMat, relaxations of a supercell with a vacancy (71 atoms, 4 defect positions): 3.1 min on 16 vCPUs (AMD EPYC).", "r²SCAN relaxation in a fixed cell, 9 runs (16 k-points, spin-polarised): from 2.3 min (71 atoms, 7 steps) to 7.4 min (71 atoms, 23 steps) on 16 vCPUs, summing to 34 min.", "r²SCAN single point, 18 runs (spin-polarised): from 13 s (36 atoms, 32 k-points) to 4.5 min (71 atoms, 16 k-points) on 16 vCPUs, summing to 25 min.", "Together these used 17 vCPU-hours.", "Its runs, timed or not, include those on the perfect crystal, but not any shared ones behind its element's energy."]}}